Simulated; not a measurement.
{"formula": "HgSbAs", "space_group": "R3m", "property": "surface energy and work function", "of": {"face": "(0 0 0 1)", "terminations": ["Hg, with Sb at 2.73 Å beneath it as cut", "As, with Sb at 1.49 Å beneath it as cut"]}, "method": {"name": "r²SCAN+rVV10 on a slab", "program": "dft", "known_error": "In our r²SCAN tests, work functions were 0.2 eV too low on average and up to 0.7 (37 faces of 16 crystals), and five elements' mean surface energies within 21% of measurement; compounds' are untested."}, "notes": ["The surface stress is rough: in our test on one face of a metal, it went from 0.8 to 1.9 N/m with the mesh and the thickness.", "The cut breaks 23.2 Hg–As (3.31 Å) bonds per nm², for the two new faces together.", "The slab's two sides differ, so its energy and stress are their means, and any pair of numbers is in the order of the terminations.", "The slab is bare and stoichiometric. A learned potential (PET-OMat) chose its cut and starting positions, from which r²SCAN+rVV10 relaxed it, with its middle held. A reconstruction may have been missed, and no other thickness was tried.", "The values leave out spin–orbit coupling."], "caution": "Some of these results are doubtful; see the notes after them.", "values": {"mean_surface_energy_J_per_m2": 0.23, "work_function_eV": null, "mean_tensile_surface_stress_averaged_over_directions_N_per_m": 0.6, "outer_atoms_move_out_from_slab_middle_A": [{"Hg": 0.17}, {"As": 0.15}]}, "structure": {"cell": {"a": 3.864, "c": 19.985}, "sites": [["Hg", "3a", 0, 0, 0], ["Sb", "3a", 0, 0, 0.4699], ["As", "3a", 0, 0, 0.2113]], "relaxed_in": "r²SCAN+rVV10", "starting_structure": "a calculated one from the Alexandria database", "slab": {"atoms": 6, "thickness_A": 13.3, "surface_cell": {"a": 3.86, "b": 3.86, "gamma": 120.0}}}, "ground_state": {"method": "r²SCAN+rVV10", "program": "dft", "energy_above_hull_meV_per_atom": 75, "magnetic_order": "none"}, "notes_on_the_results": {"notes": ["The crystal has next to no gap, but the slab has one of 0.36 eV, and its Fermi level is taken at the middle of that. So its levels are unreliable, and aren't given as values.", "The atoms of so soft a crystal can stay where the learned potential left them, with forces under the limit, so the outer atoms' moves are unsure.", "Another cut of this face gives 0.23 J/m², as the mean of its two sides.", "The remaining notes are on the crystal's structure and ground state.", "The crystal's strongest bonds, judged by their lengths, formed layers before its relaxation, and now form a three-dimensional network."]}, "run_times": {"this_property": ["The learned potential PET-OMat, first guess at the structure, which DFT may not use (3 atoms): 19 s on 4 vCPUs (AMD EPYC).", "The learned potential PET-OMat, screening and relaxations of candidate slabs, 3 runs (at most 112 atoms): from 52 s (1 face) to 2.3 min (12 faces) on 16 vCPUs (AMD EPYC), summing to 4.3 min.", "r²SCAN+rVV10 relaxation in a fixed cell, 2 runs (6 atoms, 100 k-points, cell with vacuum): 22 s (6 steps) and 22 s (5 steps) on 4 vCPUs (AMD EPYC).", "r²SCAN+rVV10 relaxation in a fixed cell, 4 runs (cell with vacuum): from 3.7 min (21 atoms, 40 k-points, 14 steps) to 4.3 min (21 atoms, 40 k-points, 16 steps) on 16 vCPUs (AMD EPYC), summing to 16 min.", "r²SCAN+rVV10 single point, 4 runs: from 14 s (6 atoms, 196 k-points, cell with vacuum) to 85 s (3 atoms, 2,520 k-points) on 4 vCPUs (AMD EPYC), summing to 2.5 min.", "r²SCAN+rVV10 single point, 5 runs: from 26 s (3 atoms, 2,660 k-points) to 95 s (21 atoms, 84 k-points, cell with vacuum) on 16 vCPUs (AMD EPYC), summing to 6.6 min.", "r²SCAN+rVV10 single point with band energies, 2 runs (6 atoms, 196 k-points, bands at 16 k-points, cell with vacuum): 21 s each on 4 vCPUs (AMD EPYC).", "Together these used 7.4 vCPU-hours.", "These runs were for 6 cuts of its faces together."]}}